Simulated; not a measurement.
{"property": "capture of carriers at a defect's level", "host": "β-Ga₂O₃", "formula": "Ga2O3", "space_group": "C2/m", "defect": "Ca on a site of Ga next to Fe on a site of Ga", "symbol": "Ca_Ga–Fe_Ga", "level": "(+1/0)", "lies_on": "site 2 of Ga's 2 kinds (6 O at a mean 2.00 Å in the crystal) and site 2 of Ga's 2 kinds (6 O at a mean 2.00 Å in the crystal)", "series": ["Capture at the levels of Ca_Ga–Fe_Ga in β-Ga₂O₃", "Capture at the (+1/0) level of Ca_Ga in β-Ga₂O₃, alone and with a neighbouring defect", "Capture at the (+1/0) level of Fe_Ga in β-Ga₂O₃, alone and with a neighbouring defect"], "method": "Every value is calculated by DFT, and not measured, in our plane-wave PAW DFT code. Each is under its method's name: the screened hybrid HSE06; DD-r²SCAN, which is r²SCAN with a share of 1/ε∞ = 0.265 of unscreened exact exchange; the middle-range hybrid HISS; or plain r²SCAN, whose gap is too narrow. The cell has 170 sites, on r²SCAN's lattice, with one mean-value k-point and smooth cutoffs centred on 510 eV (HSE06 and HISS) and 540 eV (DD-r²SCAN and r²SCAN). Each charge's start came from a search of many sites, shapes and spins in r²SCAN and HSE06, on an earlier build. HSE06 relaxed those starts. To find two states that a downhill path joins, one charge's structure is then given the other charge and relaxed. Each method relaxed both states at those spins, and followed each along the line through the minima, with closed shells kept unpolarised. Lower electronic states were searched for at both minima's structures, and not at the other points. The points take a looser SCF tolerance than the default, which moved a test's energy by under 0.2 meV. Where the carrier leaves its orbital on the defect, the difference of the two curves is extended as a straight line. Levels have Kumagai and Oba's correction (Phys. Rev. B 89, 195205), and count from that method's own band edges. The ions beyond the cell are added, as a second vibration that a point charge displaces, to the relaxation energies, Huang–Rhys factors, light, barriers and cross-sections. Cross-sections follow Alkauskas, Yan and Van de Walle (Phys. Rev. B 90, 075202), on each method's anharmonic curves. All take HSE06's electron–phonon coupling with the bands within 26 meV of the edge, uncorrected for the cell's charge, and a point charge's Sommerfeld factor at HSE06's harmonic mean mass. That analysis is by our own code. There is no spin–orbit coupling, dispersion term, vibrational entropy or narrowing of the gap by vibrations.", "lab_check": {"result": "This kind missed most of the marks that were set before it was compared with measurements. Only its levels passed. The figures are HSE06's, mostly for Si, Ge and GaN, and no gate oxide or silicon nitride was checked.", "levels": "Passed in HSE06 and DD-r²SCAN, and missed in the other two. 55 of 57 were found, and missed by 0.13 eV on average (10% of the gap), and by up to 0.67. DD-r²SCAN's missed by 0.13, HISS's by 0.18 and r²SCAN's by 0.28. Differences within a host missed by 0.14 eV, which is 90% of their mean size, though those over 0.2 eV had the right sign in 93% of pairs. The only three in oxides (Ga₂O₃ and ZnO) were all about 0.4 eV too shallow (34 to 71% of their depth). HSE06's gaps of GaN and AlN are 8% too narrow, and the other hybrids' 5 to 16% too wide. Oxides' gaps may be further off.", "relaxation_energies": "Missed. 20 were too large by 0.17 eV on average (53% of the measured mean), as an offset and not a factor, and the other hybrids' were larger still. In GaN about 0.07 eV of that comes from how the measured ones are defined. Changes within a host were good to 28%, and those over 0.1 eV had the right sign in 96% of pairs. Ten phonon energies were 37% too low, largely as they leave out the ions beyond the cell.", "light": "Missed. All 16 energies were too low, by 0.45 eV on average (17%; DD-r²SCAN's missed by 12% and HISS's by 11%) and by up to 1.3 in ZnO, though changes over 0.2 eV within a host all had the right sign. Ten widths in GaN were within 11% on average, but their order was unreliable.", "cross_sections": "Missed badly. 30 of 44 got a value. The 16 that release under three times their relaxation energy were off by a median factor of 10, and by up to 10⁵. The other 14 were off by a median factor of about 6,000, and by up to 10¹⁰ or more, nearly all too low, as were all 7 at attractive centres.", "barriers": "Missed. The cross-sections' own had a value for only 11, which missed by 0.02 eV on average, or as much as their size. Of the 16 classical barriers on the curves, 8 were under 0.1 eV, and the rest were 0.12 to 2.3 eV. So a high barrier or a small cross-section here doesn't show that the real capture is slow."}, "known_error": "A random sample, of 69 levels of 25 defects, was repeated in HSE06 in a cell about twice as large, at one k-point. In gaps over 2 eV the levels moved by 0.3% of the gap on average, the relaxation energies by 1.5% of their mean and the barriers by 5% of theirs. In narrower gaps those were 1.3%, 7% and 27%, the last mostly in a few cases. Cross-sections typically moved under twofold, but at worst by over 10⁵ (in Ge). By the later, fuller set of those repeats, about one in nine distances between the minima, and one in seven Huang–Rhys factors, moved by 10% or more. Searching 26 crossings in all coordinates changed their barriers by about 20% of their mean, and lowered 5 by over 0.1 eV. In a small cell, VASP's HSE06 repeated 172 sums of the two relaxation energies to 0.3% of their mean in the wider gaps, and to 0.5% in the narrower. In one more it ended in another electronic state, and was 55% higher. A barrier that rests on an extended curve is rough. Searching 61 defects again, with three times the random moves, found a lower state at 7 of their 183 stable charges (4%).", "definitions": "Q is the mass-weighted distance along the straight line from the higher charge's minimum (x = 0) to the lower's (x = 1). A charge's relaxation energy is its energy at the other's structure above its own minimum. Its phonon energy is from the cell's curvature along Q about that minimum, and its Huang–Rhys factor counts the phonons in its relaxation. A barrier on the curves is the least classical energy at which the two states meet, with the carrier at its band's edge. Tunnelling or a crossing off the line can make a real activation energy far lower, and a repulsive centre's field adds to it. Marcus's is (released − λ)²/4λ, for the mean relaxation energy λ, where the two are within twofold. A capture is inverted if it releases more than the final charge's relaxation energy. Light's energies are vertical ones, between the level and that band's edge. They're given where they lie in the gap and both charges keep the carrier on the defect, and don't show that it glows. A width is at half height, for a Gaussian. It takes one vibration along the line for all those in the cell, and so is narrower than they would give wherever soft and stiff ones both take part. A cross-section is for direct capture by many phonons alone, into one final structure, and is the coefficient over √(3kT/m), with the density-of-states mass. It leaves out capture through excited or hydrogen-like states, other vibrations, Auger capture and light, so a real one can be far larger. The carrier is taken to be in its band, though many oxides trap holes by themselves. A host's atom between the sites, with an empty site beside it, has sometimes just swung aside by about 1 Å, with its bonds whole. A small v is a vacancy.", "notes_with_values_in_HSE06_unless_they_name_another_method": ["In this host HSE06 traps a hole with no defect, about 0.24 eV from its band's edge. So a defect binds one only by as much as its level is deeper than that.", "Some of these results are doubtful; see the notes after them."], "band_gap_eV": {"HSE06": 4.21, "DD-r²SCAN": 5.54, "HISS": 5.39, "r²SCAN": 3.02}, "level_above_valence_band_eV": {"HSE06": 0.62, "DD-r²SCAN": 0.88, "HISS": 0.76, "r²SCAN": 0.53}, "distance_between_the_minima_u½Å": {"HSE06": 1.88, "DD-r²SCAN": 1.91, "HISS": 2.01, "r²SCAN": 1.75}, "longest_move_of_an_atom_Å": {"HSE06": 0.19, "DD-r²SCAN": 0.19, "HISS": 0.21, "r²SCAN": 0.18}, "part_of_each_relaxation_energy_from_ions_beyond_the_cell_eV": 0.3, "states": [{"charge": 1, "net_spin_μB": 3, "structure_in_HSE06": "One Ca lies on a 6-fold site of Ga, with 6 O at 2.14 to 2.35 Å. One Fe lies on a 6-fold site of Ga, with 6 O at 1.73 to 1.95 Å. Those two atoms are 3.13 Å apart.", "relaxation_energy_eV": {"HSE06": 0.9, "DD-r²SCAN": 0.88, "HISS": 0.97, "r²SCAN": 0.81}, "phonon_energy_meV": {"HSE06": 41, "DD-r²SCAN": 39, "HISS": 40, "r²SCAN": 41}, "Huang_Rhys_factor": {"HSE06": 18.0, "DD-r²SCAN": 18.0, "HISS": 20.0, "r²SCAN": 16.0}}, {"charge": 0, "net_spin_μB": 4, "structure_in_HSE06": "One Ca lies on a 6-fold site of Ga, with 6 O at 2.15 to 2.32 Å. One Fe lies on a 6-fold site of Ga, with 6 O at 1.77 to 2.11 Å. Those two atoms are 3.12 Å apart.", "relaxation_energy_eV": {"HSE06": 1.07, "DD-r²SCAN": 1.07, "HISS": 1.16, "r²SCAN": 0.96}, "phonon_energy_meV": {"HSE06": 41, "DD-r²SCAN": 41, "HISS": 41, "r²SCAN": 41}, "Huang_Rhys_factor": {"HSE06": 22.0, "DD-r²SCAN": 22.0, "HISS": 25.0, "r²SCAN": 20.0}}], "electron_capture": {"reaction": "Ca_Ga–Fe_Ga(+1) + e⁻ → Ca_Ga–Fe_Ga(0)", "centre": "attractive", "energy_released_eV": {"HSE06": 3.59, "DD-r²SCAN": 4.66, "HISS": 4.63, "r²SCAN": 2.49}, "barrier_rests_on_an_extended_curve_in": "HSE06, DD-r²SCAN, HISS and r²SCAN", "barrier_on_the_curves_eV": {"DD-r²SCAN": "over 2.5", "HISS": "over 2.5"}, "Marcus's_barrier_eV": {"HSE06": 1.71, "DD-r²SCAN": "over 2.5", "HISS": "over 2.5", "r²SCAN": 0.73}, "emitted_light_eV": {"HSE06": 2.52, "DD-r²SCAN": 3.59, "HISS": 3.47, "r²SCAN": 1.53}, "its_width_at_0_K_eV": {"HSE06": 0.58, "DD-r²SCAN": 0.58, "HISS": 0.59, "r²SCAN": 0.55}, "absorbed_light_that_frees_the_carrier_eV": {"DD-r²SCAN": 5.54}, "doubts_on_the_cross_section": "In HSE06 the capture releases over three times its relaxation energy, where one vibration gives far too little, and other routes usually take over. An attractive centre often captures much faster through its hydrogen-like states.", "direct_multiphonon_cross_section_at_300_K_cm²": {"HSE06": "under 1e-24", "DD-r²SCAN": "under 1e-24", "HISS": "under 1e-24", "r²SCAN": 2.1e-21}, "in_HSE06": {"coupling_eV_per_u½Å": 0.0091, "coupling_taken_at": "Ca_Ga–Fe_Ga(+1)", "Sommerfeld_factor_at_300_K": 7.7}}, "hole_capture": {"reaction": "Ca_Ga–Fe_Ga(0) + h⁺ → Ca_Ga–Fe_Ga(+1)", "centre": "neutral", "energy_released_eV": {"HSE06": 0.62, "DD-r²SCAN": 0.88, "HISS": 0.76, "r²SCAN": 0.53}, "barrier_rests_on_an_extended_curve_in": "r²SCAN", "barrier_on_the_curves_eV": {"HSE06": 0.03, "DD-r²SCAN": 0.0, "HISS": 0.01, "r²SCAN": 0.03}, "Marcus's_barrier_eV": {"HSE06": 0.03, "DD-r²SCAN": 0.0, "HISS": 0.02, "r²SCAN": 0.04}, "absorbed_light_that_frees_the_carrier_eV": {"HSE06": 1.69, "DD-r²SCAN": 1.95, "HISS": 1.92, "r²SCAN": 1.49}, "direct_multiphonon_cross_section_at_300_K_cm²": {"HSE06": 9.9e-16, "DD-r²SCAN": 2.8e-15, "HISS": 1.8e-15, "r²SCAN": 6.9e-16}, "its_range_among_the_hybrids_in_decades": 0.5, "in_HSE06": {"coupling_eV_per_u½Å": 0.012, "coupling_taken_at": "Ca_Ga–Fe_Ga(+1)", "Sommerfeld_factor_at_300_K": 1.0, "coefficient_at_300_K_cm³_per_s": 6e-09, "cross_section_cm²": {"150 K": 1.4e-15, "450 K": 8.2e-16}, "its_activation_energy_near_300_K_eV": -0.01}}, "agreement_between_methods": {"the_level_lies": {"in the gap's lower half": "HSE06, DD-r²SCAN, HISS and r²SCAN"}, "the_lower_barrier_on_the_curves_is": {"the hole's": "HSE06, DD-r²SCAN, HISS and r²SCAN"}, "the_electron's_capture_is": {"inverted": "HSE06, DD-r²SCAN, HISS and r²SCAN"}, "the_hole's_capture_is": {"not inverted": "HSE06, HISS and r²SCAN", "inverted": "DD-r²SCAN"}, "range_of_λ_among_the_hybrids_as_percent_of_its_mean": 9}, "atoms_in_HSE06": {"orbital_that_takes_the_carrier": "By Löwdin's projections at x = 0.5 and one k-point, which can make like atoms differ, it has 28% on Fe1 (mostly d), 23% on O5 (mostly p), 16% on O3 (mostly p), 8% on O4 (mostly p) and 7% on O2 (mostly p), and 2% on the half of the atoms that is furthest from the defect.", "bonds_and_near_distances_that_change_most_Å_from_+1_to_0": ["O5–Fe1 1.907 → 2.110", "O5–Ga2 2.247 → 2.085", "O3–Fe1 1.870 → 1.992", "O5–Ga1 2.112 → 2.016", "Ga4–O3 1.929 → 1.851", "Ga3–O3 1.893 → 1.832"], "columns": "atom | place at x = 0, in Å from the defect's middle | move to x = 1, in Å | moments at x = 0 and 1, in μB | Bader charges likewise", "nearest_atoms": ["Ca1 | 0.00 -1.56 -0.06 | -0.02 0.02 0.01 | 0.01 0.01 | 1.59 1.58", "Fe1 | 0.00 1.56 0.06 | -0.03 0.01 -0.01 | 2.72 3.49 | 2.05 2.03", "O1 | 0.36 0.39 -1.17 | 0.02 -0.02 -0.01 | 0.20 0.11 | -1.05 -1.15", "O2 | 0.27 2.98 -1.06 | 0.03 0.04 -0.03 | 0.04 0.05 | -1.13 -1.21", "O3 | -1.84 1.51 -0.27 | -0.14 -0.01 -0.04 | 0.04 0.13 | -1.18 -1.31", "O4 | -0.14 0.25 1.43 | 0.00 -0.03 0.03 | 0.02 0.04 | -1.20 -1.27", "O5 | 1.82 1.58 0.62 | 0.15 -0.03 0.12 | -0.06 0.10 | -1.18 -1.33", "O6 | -0.18 2.98 1.39 | 0.00 0.01 -0.01 | -0.03 -0.01 | -1.23 -1.26", "O7 | -2.12 -1.53 -0.35 | -0.02 0.01 -0.01 | 0.00 0.00 | -1.36 -1.36", "O8 | 0.49 -3.32 -1.24 | -0.01 0.01 0.01 | 0.00 0.00 | -1.36 -1.36", "O9 | 2.05 -1.49 0.83 | 0.01 -0.02 -0.01 | 0.00 0.00 | -1.36 -1.37", "O10 | -0.12 -3.22 1.51 | 0.00 0.00 0.00 | 0.00 0.00 | -1.36 -1.36", "Ga1 | 1.76 3.05 2.14 | 0.03 -0.04 -0.02 | 0.00 0.00 | 2.05 2.05", "Ga2 | 1.78 -0.05 2.17 | 0.01 0.05 -0.04 | 0.00 0.01 | 2.04 2.05", "Ga3 | -2.89 3.05 -0.57 | -0.04 -0.01 -0.02 | 0.00 0.01 | 1.98 1.98", "Ga4 | -2.99 0.00 -0.60 | -0.04 0.01 -0.02 | 0.00 0.01 | 1.98 1.98"]}, "curves_in_HSE06": {"columns": "x | Q in u½Å | the cell's energy in eV above its own minimum, of Ca_Ga–Fe_Ga(+1) | of Ca_Ga–Fe_Ga(0). Brackets mark a point that the curve leaves out, as one charge's electrons are changing their state there or before it, and a dash one that wasn't obtained.", "points": ["-1.67 | -3.14 | 2.641 | –", "-1.27 | -2.40 | 1.431 | –", "-0.87 | -1.64 | 0.625 | –", "-0.45 | -0.85 | 0.158 | (1.659)", "0.00 | 0.00 | 0.000 | 0.776", "0.25 | 0.47 | 0.043 | 0.429", "0.50 | 0.94 | 0.167 | 0.187", "0.75 | 1.41 | 0.360 | 0.046", "1.00 | 1.88 | 0.607 | 0.000", "1.43 | 2.70 | (0.791) | 0.134", "1.92 | 3.61 | – | 0.593", "2.42 | 4.56 | – | 1.395", "2.96 | 5.56 | – | 2.591"]}, "host_crystal": {"primitive_cell_Å": ["0.0000 3.0398 0.0000", "-1.3888 0.0000 5.6410", "6.1283 -1.5199 0.0022"], "supercell_matrix": [[-2, -2, -1], [-4, 1, 0], [1, -1, -2]], "nearest_image_Å": 12.6, "means_over_directions_in_r²SCAN": {"optical_permittivity": 3.78, "static_permittivity": 11.0, "mean_longitudinal_optical_phonon_meV": 80}, "masses_of_one_band_and_valley_in_HSE06": {"electron": {"density_of_states": 0.27, "harmonic_mean": 0.27}, "hole": {"density_of_states": 3.7, "harmonic_mean": 3.6}}}, "notes_on_the_results": {"notes_with_values_in_HSE06_unless_they_name_another_method": ["At the other charge's structure Ca_Ga–Fe_Ga(+1) has a lower electronic state than the one whose values are given: by 0.06 eV in DD-r²SCAN (net spin 3 μB).", "At the other charge's structure Ca_Ga–Fe_Ga(0) has a lower electronic state than the one whose values are given: by 0.19 eV in HSE06 (net spin 2 μB), 0.29 eV in HISS (net spin 2 μB) and 0.27 eV in r²SCAN (net spin 2 μB).", "In r²SCAN the curves leave out one or more points at or between the minima, from where the energy or slope breaks from their trend, so barriers beyond that are less sure."]}, "run_times": ["HSE06 relaxation and search for lower electronic states in our DFT code, 3 runs (170 atoms): 30 to 71 s each on one H100.", "HSE06 in our DFT code: both charges' relaxations, the points of both curves, and the searches for lower electronic states (170 atoms): 336 s on one H100.", "HSE06 relaxation of the perfect supercell, and band edges in the primitive cell, in our DFT code (170 atoms): 19 s on one H200.", "HSE06 electron–phonon couplings with the band edges in our DFT code (170 atoms): 116 s on one H100.", "DD-r²SCAN in our DFT code: both charges' relaxations, the points of both curves, and the searches for lower electronic states (170 atoms): 523 s on one H100.", "DD-r²SCAN relaxation of the perfect supercell, and band edges in the primitive cell, in our DFT code (170 atoms): 17 s on one H200.", "HISS in our DFT code: both charges' relaxations, the points of both curves, and the searches for lower electronic states (170 atoms): 459 s on one H100.", "HISS relaxation of the perfect supercell, and band edges in the primitive cell, in our DFT code (170 atoms): 51 s on one H200.", "r²SCAN in our DFT code: both charges' relaxations, the points of both curves, and the searches for lower electronic states (170 atoms): 1,599 s on 32 vCPUs (AMD EPYC 9755).", "r²SCAN relaxation of the perfect supercell, and band edges in the primitive cell, in our DFT code (170 atoms): 20 s on 32 vCPUs (AMD EPYC)."]}